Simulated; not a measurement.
{"formula": "AgHfO(AsO4)", "space_group": "C2/c", "property": "lattice thermal conductivity", "of": {"temperature_K": 300}, "method": {"name": "harmonic phonons by finite displacements in r²SCAN", "program": "Our DFT code for the forces and phonopy 4.13 for the interpolation, with our own scripts for the force constants and sums", "known_error": "In our tests of r²SCAN, 11 of 136 crystals with a measured structure had an imaginary mode, and in 7 crystals whose lowest mode was at 20i to 73i cm⁻¹, VASP's lay within 9 cm⁻¹ of it."}, "notes": ["The values leave out spin–orbit coupling.", "The remaining notes are on the crystal's structure and ground state.", "r²SCAN puts Cu's and Ag's filled d levels too high, so such a compound's gap is typically 0.8 to 1.5 eV too narrow, and can close."], "caution": "Some of these results are doubtful; see the notes after them.", "structure": {"cell": {"a": 7.156, "b": 8.985, "c": 7.628, "beta": 115.67}, "sites": [["Ag", "4e", 0, 0.3226, 0.25], ["Hf", "4a", 0, 0, 0], ["As", "4e", 0, 0.6762, 0.25], ["O", "4e", 0, 0.0709, 0.25], ["O", "8f", 0.0878, 0.2169, 0.6196], ["O", "8f", 0.1858, 0.4387, 0.9025]], "relaxed_in": "r²SCAN", "starting_structure": "a calculated one from the Alexandria database"}, "values": {"conductivity_W_per_m_K": null}, "ground_state": {"method": "r²SCAN", "program": "our DFT code", "energy_above_hull_meV_per_atom": 22, "magnetic_order": "none"}, "notes_on_the_results": {"notes": ["No conductivity was calculated, since the Boltzmann equation needs every phonon to be real.", "There are imaginary modes at 1 of the 6 wavevectors that were calculated. The lowest calculated mode is 17i cm⁻¹ at Γ. It has 67% of its kinetic energy on O, 19% on As and 14% on Ag. O moves furthest. So the crystal would probably distort at 0 K, unless zero-point motion prevents it. Heat can make such a structure stable, which harmonic phonons can't show."]}, "run_times": {"this_property": ["Our DFT code, r²SCAN single point (16 atoms, 128 k-points): 29 s on 4 vCPUs (AMD EPYC).", "Our DFT code, r²SCAN single point, 122 runs: from 12 s (16 atoms, 128 k-points) to 40 s (32 atoms, 64 k-points) on 16 vCPUs (AMD EPYC), summing to 59 min.", "Our DFT code, r²SCAN DFPT permittivity and Born charges with their ground state (16 atoms, 84 k-points, further k-points of its own for the field's response): 22 s on 16 vCPUs (AMD EPYC).", "phonopy, phonon spectrum and thermal properties from given force constants (16 atoms): 14 s on 4 vCPUs (Intel Xeon).", "phonopy, phonon density of states from given force constants (16 atoms): 6 s on 4 vCPUs (Intel Xeon).", "Together these used 16 vCPU-hours."]}}